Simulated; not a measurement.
{"formula": "Ni7Pt5", "space_group": "P1", "property": "band gap", "method": {"name": "HSE06, without phonons or spin–orbit coupling", "program": "dft", "known_error": "In our tests HSE06 closed several narrow gaps, of up to 0.3 eV, and an optical one of 0.75 eV. A zero can also be false where the real crystal has a lower symmetry."}, "notes": ["The remaining notes are on the crystal's structure and ground state.", "Another structure of this formula, one from Alexandria in space group P2, lies 15 meV per atom below the crystal.", "r²SCAN can give a metal moments that are too large, or that the real one lacks, and can choose the wrong order."], "values": {"band_gap_eV": 0.0}, "structure": {"cell": {"a": 5.287, "b": 5.856, "c": 5.878, "alpha": 72.14, "beta": 63.66, "gamma": 76.92}, "sites": [["Ni", "1a", 0, 0, 0], ["Ni", "1a", 0.0816, 0.3157, 0.1751], ["Ni", "1a", 0.243, 0.9946, 0.5149], ["Ni", "1a", 0.3234, 0.3248, 0.6728], ["Ni", "1a", 0.4146, 0.661, 0.8407], ["Ni", "1a", 0.754, 0.9915, 0.5081], ["Ni", "1a", 0.8397, 0.319, 0.6703], ["Pt", "1a", 0.1601, 0.6531, 0.3368], ["Pt", "1a", 0.4914, 0.0053, 0.9863], ["Pt", "1a", 0.5862, 0.3086, 0.1813], ["Pt", "1a", 0.6562, 0.6553, 0.3575], ["Pt", "1a", 0.9278, 0.6622, 0.8376]], "relaxed_in": "r²SCAN", "starting_structure": "a calculated one from the Alexandria database"}, "ground_state": {"method": "r²SCAN", "program": "dft", "energy_above_hull_meV_per_atom": 39, "band_gap_eV": 0.0, "band_gap_with_spin_orbit_eV": 0.0, "magnetic_order": "ferromagnetic"}, "notes_on_the_results": {"notes": ["Neither spin has a gap at the Fermi level in HSE06."]}, "run_times": {"this_property": ["HSE06 single point with band energies (12 atoms, 112 k-points, bands at 15 k-points, spin-polarised): 6.1 min on 16 vCPUs (AMD EPYC).", "HSE06 single point (12 atoms, 112 k-points, spin-polarised): 4.4 min on 16 vCPUs (AMD EPYC).", "Together these used 2.8 vCPU-hours."]}}